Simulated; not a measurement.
{"formula": "AcInTeO6", "space_group": "P-31c", "property": "band gap", "method": {"name": "HSE06, without phonons or spin–orbit coupling, but for the values that name the coupling", "program": "dft", "known_error": "In our tests on crystals other than halides to which it gave 4 to 6 eV, HSE06 missed 14 measured band gaps by 0.4 eV on average, nearly always too narrow, and 28 edges of absorption by as much, either way."}, "notes": ["HSE06's band edges were sought on its k-mesh, at points where the ground state's bands lie at or near their edges, and where its own levels pointed to a narrower gap. So a place that symmetry doesn't fix is usually taken from those bands, and is only rough.", "The change that spin–orbit coupling makes to the gap is from HSE06 made self-consistent with it.", "Coordinates of k are in the reciprocal axes of the conventional cell."], "structure": {"cell": {"a": 5.437, "c": 10.62}, "sites": [["In", "2c", "1/3", "2/3", 0.25], ["Ac", "2b", 0, 0, 0], ["Te", "2d", "2/3", "1/3", 0.25], ["O", "12i", 0.0318, 0.3865, 0.6455]], "relaxed_in": "r²SCAN", "starting_structure": "a calculated one from the Alexandria database"}, "values": {"band_gap_eV": 4.48, "gap_type": "indirect", "valence_top_at": "near k = (0.15, 0.15, 0.3)", "conduction_bottom_at": "Γ", "least_direct_gap_eV": 4.52, "least_direct_gap_at": "Γ", "band_gap_with_spin_orbit_eV": 4.45, "gap_type_with_spin_orbit": "direct, or nearly so", "least_direct_gap_with_spin_orbit_eV": 4.45}, "ground_state": {"method": "r²SCAN", "program": "dft", "energy_above_hull_meV_per_atom": 0, "band_gap_eV": 3.43, "band_gap_with_spin_orbit_eV": 3.41, "magnetic_order": "none"}, "run_times": {"this_property": ["HSE06 single point with band energies (18 atoms, 32 k-points, bands at 2 k-points): 57 s on 32 vCPUs (Intel Xeon).", "HSE06 single point with band energies (18 atoms, 18 k-points, bands at 1 k-point): 26 s on 16 vCPUs (Intel Xeon).", "HSE06+SOC single point with band energies (18 atoms, 18 k-points, bands at 1 k-point): 7.2 min on 32 vCPUs (Intel Xeon).", "Together these used 4.5 vCPU-hours."]}}